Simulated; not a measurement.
{"formula": "MgZn3Te4", "space_group": "I-42m", "property": "spin–orbit splittings at the band edges", "method": {"name": "r²SCAN with spin–orbit coupling", "program": "dft", "known_error": "In our tests on 11 semiconductors with no atom heavier than tellurium, r²SCAN's split-off energies were typically 5% under the measured ones (in Carrier and Wei, arXiv:cond-mat/0403409), while its gaps are usually too narrow, and its spin splittings have had only one test against measurement (Sakano et al., arXiv:1205.3005)."}, "notes": ["The bands, and so the gap, were made self-consistent with spin–orbit coupling, with no atom moved.", "The remaining notes are on the crystal's structure and ground state.", "The gap in r²SCAN+rVV10 is typically 20 to 30% too narrow, by our tests.", "With spin–orbit coupling a gap in r²SCAN+rVV10 is usually too narrow, so it needn't be nearer the real one than the gap without."], "structure": {"cell": {"a": 6.179, "c": 12.32}, "sites": [["Mg", "2a", 0, 0, 0], ["Zn", "2b", 0, 0, 0.5], ["Zn", "4d", 0, 0.5, 0.25], ["Te", "8i", 0.2409, 0.2409, 0.3713]], "relaxed_in": "r²SCAN+rVV10", "starting_structure": "a calculated one from the Alexandria database"}, "values": {"r²SCAN_gap_without_the_coupling_eV": 2.04, "r²SCAN_gap_with_the_coupling_eV": 1.78, "valence_top_at": "Γ", "conduction_bottom_at": "Γ", "valence_split_off_energy_eV": 0.85, "valence_spin_splitting_meV": 0, "conduction_spin_splitting_meV": 0, "conduction_spin_splitting_coefficient_α_eV_Å": 0.06}, "measured": ["Measured on MgZn3Te4 (alloy, F-43m): band gap 2.4 eV (UV-vis-NIR transmittance)."], "ground_state": {"method": "r²SCAN+rVV10", "program": "dft", "energy_above_hull_meV_per_atom": 14, "magnetic_order": "none"}, "notes_on_the_results": {"notes": ["Without the coupling, the valence edge at Γ has three levels within 1.4 meV. With it, the second pair of levels there lies under 1 meV lower than the first, and the third 855 meV lower. That fits one threefold level which the crystal field has split, with a split-off energy of 854 meV, though the levels' orbitals weren't examined.", "Without the coupling, the conduction edge isn't a threefold level that lies clear of the other bands, so it gets no split-off energy.", "Spins at the valence edge: the band's two branches lie within 1 meV of each other. At Γ the level is fourfold, or nearly, so no one Rashba coefficient describes it.", "Spins at the conduction edge: the band's two branches lie within 1 meV of each other. Near Γ they part by 2αk, with a linear coefficient α of 0.06 eV Å across [0 0 1] and next to nothing along it. The spins turn the opposite way to k as k goes round the point, in Dresselhaus's pattern. Their component along any one axis makes up at most 50% of their squared length, with each direction of k weighted by its splitting squared."]}, "run_times": {"this_property": ["r²SCAN single point, 2 runs (8 atoms): 4 s (36 k-points) and 10 s (200 k-points) on 4 vCPUs (AMD EPYC).", "r²SCAN single point with band energies, 2 runs (8 atoms, 36 k-points): 8 s (bands at 13 k-points) and 17 s (bands at 49 k-points) on 4 vCPUs (AMD EPYC).", "r²SCAN+SOC single point with band energies (8 atoms, 36 k-points, with a search for the band edges): 72 s on 16 vCPUs (AMD EPYC).", "Together these used 22 vCPU-minutes."]}}